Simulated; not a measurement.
{"series": "A free film of a compound in the phase monoclinic (P2₁/c) with (-111) faces, 5 layers of cations thick, at its crystal's own lattice, with 1 × (O replaced by 2 F) on each face of the cell", "what_changes": "the compound", "about": "These values are gathered from the members' own records, and the series may have further members that aren't given here. A pair of members is compared in the methods that have both. The methods disagree on it if two put it in opposite orders, each by more than any stated margin, and it's otherwise too close to tell if one is within that margin. Signs are counted likewise. A percentage is null where the mean size is within the margin. Agreement between methods doesn't show that they're right.", "quantities": [{"quantity": "the mean surface energy of its two faces, against free HF and H2O at 0 K, in J/m²", "methods_and_checks": ["Single points, in VASP unless another code is named, on r²SCAN+rVV10 structures that the learned potential PET-MAD searched, at 0 K with static nuclei. One-shot HSE06 is HSE06's energy and levels on r²SCAN+rVV10's orbitals, without self-consistency. It hasn't been checked against measurements. A search with twice the effort, from another seed, found a lower form, by over 0.02 J/m², in 3 of 34 films with an ending or moved ions that keep their phase. The largest gain was 0.09 J/m², or 8% of their mean surface energy. The records give the forms so found, but a film with no such start may have missed as much."], "members": [{"member": "HfO2", "r²SCAN+rVV10": 0.545, "r²SCAN": 0.347, "PBEsol": 0.35, "LDA": 0.453, "one-shot HSE06": 0.316}, {"member": "ZrO2", "r²SCAN+rVV10": 0.446, "r²SCAN": 0.265, "PBEsol": 0.293, "LDA": 0.391, "one-shot HSE06": 0.262}, {"member": "Hf0.5Zr0.5O2", "r²SCAN+rVV10": 0.491, "r²SCAN": 0.301, "PBEsol": 0.319, "LDA": 0.418, "one-shot HSE06": 0.285}], "agreement": {"margin": 0.02, "all methods": {"on_each_member's_sign": {"agree": 3, "disagree": 0}, "on_each_pair's_order": {"agree": 3, "disagree": 0}}, "r²SCAN against r²SCAN+rVV10": {"on_each_member's_sign": {"agree": 3, "disagree": 0}, "on_each_pair's_order": {"agree": 3, "disagree": 0}, "mean_difference": -0.19, "mean_absolute_difference_as_percent_of_the_mean_size": 38.4, "mean_absolute_difference_in_changes_between_members_as_percent_of_their_mean_size": 17.2}, "PBEsol against r²SCAN+rVV10": {"on_each_member's_sign": {"agree": 3, "disagree": 0}, "on_each_pair's_order": {"agree": 3, "disagree": 0}, "mean_difference": -0.173, "mean_absolute_difference_as_percent_of_the_mean_size": 35.1, "mean_absolute_difference_in_changes_between_members_as_percent_of_their_mean_size": 42.4}, "LDA against r²SCAN+rVV10": {"on_each_member's_sign": {"agree": 3, "disagree": 0}, "on_each_pair's_order": {"agree": 3, "disagree": 0}, "mean_difference": -0.0733, "mean_absolute_difference_as_percent_of_the_mean_size": 14.8, "mean_absolute_difference_in_changes_between_members_as_percent_of_their_mean_size": 37.4}, "one-shot HSE06 against r²SCAN+rVV10": {"on_each_member's_sign": {"agree": 3, "disagree": 0}, "on_each_pair's_order": {"agree": 3, "disagree": 0}, "mean_difference": -0.206, "mean_absolute_difference_as_percent_of_the_mean_size": 41.8, "mean_absolute_difference_in_changes_between_members_as_percent_of_their_mean_size": 45.5}}}, {"quantity": "the film's energy over the compound's usual crystal, against free HF and H2O at 0 K, in meV per cation", "methods_and_checks": ["Single points, in VASP unless another code is named, on r²SCAN+rVV10 structures that the learned potential PET-MAD searched, at 0 K with static nuclei. One-shot HSE06 is HSE06's energy and levels on r²SCAN+rVV10's orbitals, without self-consistency. It hasn't been checked against measurements. A search with twice the effort, from another seed, found a lower form, by over 0.02 J/m², in 3 of 34 films with an ending or moved ions that keep their phase. The largest gain was 0.09 J/m², or 8% of their mean surface energy. The records give the forms so found, but a film with no such start may have missed as much."], "members": [{"member": "HfO2", "r²SCAN+rVV10": 148.2, "r²SCAN": 94.3, "PBEsol": 95.2, "LDA": 123.2, "one-shot HSE06": 85.8}, {"member": "ZrO2", "r²SCAN+rVV10": 123.5, "r²SCAN": 73.4, "PBEsol": 81.2, "LDA": 108.2, "one-shot HSE06": 72.5}, {"member": "Hf0.5Zr0.5O2", "r²SCAN+rVV10": 134.7, "r²SCAN": 82.6, "PBEsol": 87.4, "LDA": 114.8, "one-shot HSE06": 78.2}], "agreement": {"margin": 3.0, "all methods": {"on_each_member's_sign": {"agree": 3, "disagree": 0}, "on_each_pair's_order": {"agree": 3, "disagree": 0}}, "r²SCAN against r²SCAN+rVV10": {"on_each_member's_sign": {"agree": 3, "disagree": 0}, "on_each_pair's_order": {"agree": 3, "disagree": 0}, "mean_difference": -52.0, "mean_absolute_difference_as_percent_of_the_mean_size": 38.4, "mean_absolute_difference_in_changes_between_members_as_percent_of_their_mean_size": 15.4}, "PBEsol against r²SCAN+rVV10": {"on_each_member's_sign": {"agree": 3, "disagree": 0}, "on_each_pair's_order": {"agree": 3, "disagree": 0}, "mean_difference": -47.5, "mean_absolute_difference_as_percent_of_the_mean_size": 35.1, "mean_absolute_difference_in_changes_between_members_as_percent_of_their_mean_size": 43.3}, "LDA against r²SCAN+rVV10": {"on_each_member's_sign": {"agree": 3, "disagree": 0}, "on_each_pair's_order": {"agree": 3, "disagree": 0}, "mean_difference": -20.1, "mean_absolute_difference_as_percent_of_the_mean_size": 14.8, "mean_absolute_difference_in_changes_between_members_as_percent_of_their_mean_size": 39.3}, "one-shot HSE06 against r²SCAN+rVV10": {"on_each_member's_sign": {"agree": 3, "disagree": 0}, "on_each_pair's_order": {"agree": 3, "disagree": 0}, "mean_difference": -56.6, "mean_absolute_difference_as_percent_of_the_mean_size": 41.8, "mean_absolute_difference_in_changes_between_members_as_percent_of_their_mean_size": 46.2}}}, {"quantity": "the film's gap, in eV", "methods_and_checks": ["Single points, in VASP unless another code is named, on r²SCAN+rVV10 structures that the learned potential PET-MAD searched, at 0 K with static nuclei. One-shot HSE06 is HSE06's energy and levels on r²SCAN+rVV10's orbitals, without self-consistency. The crystals' ionisation energies in HSE06, one-shot or self-consistent, against 9 from photoemission on oxides and GaN: 7% off on average (our mark is 10%), and 3 are too large in size; the changes between them are 71% off (mark 50%), and 24 of 27 go the right way. This missed our marks. A search with twice the effort, from another seed, found a lower form, by over 0.02 J/m², in 3 of 34 films with an ending or moved ions that keep their phase. The largest gain was 0.09 J/m², or 8% of their mean surface energy. The records give the forms so found, but a film with no such start may have missed as much. One-shot gaps are wider than self-consistent ones by 10% in TiO2, 32% in CeO2, and within 5% of them in our other compounds that had both."], "members": [{"member": "HfO2", "r²SCAN+rVV10": 4.7, "one-shot HSE06": 5.9}, {"member": "ZrO2", "r²SCAN+rVV10": 4.28, "one-shot HSE06": 5.45}, {"member": "Hf0.5Zr0.5O2", "r²SCAN+rVV10": 4.41, "one-shot HSE06": 5.59}], "agreement": {"margin": 0.05, "one-shot HSE06 against r²SCAN+rVV10": {"on_each_member's_sign": {"agree": 3, "disagree": 0}, "on_each_pair's_order": {"agree": 3, "disagree": 0}, "mean_difference": 1.18, "mean_absolute_difference_as_percent_of_the_mean_size": 26.5, "mean_absolute_difference_in_changes_between_members_as_percent_of_their_mean_size": 7.1}}}, {"quantity": "the crystal's ionisation energy through the film's faces, as their mean, in eV", "methods_and_checks": ["Single points, in VASP unless another code is named, on r²SCAN+rVV10 structures that the learned potential PET-MAD searched, at 0 K with static nuclei. One-shot HSE06 is HSE06's energy and levels on r²SCAN+rVV10's orbitals, without self-consistency. The crystals' ionisation energies in HSE06, one-shot or self-consistent, against 9 from photoemission on oxides and GaN: 7% off on average (our mark is 10%), and 3 are too large in size; the changes between them are 71% off (mark 50%), and 24 of 27 go the right way. This missed our marks. A search with twice the effort, from another seed, found a lower form, by over 0.02 J/m², in 3 of 34 films with an ending or moved ions that keep their phase. The largest gain was 0.09 J/m², or 8% of their mean surface energy. The records give the forms so found, but a film with no such start may have missed as much. One-shot gaps are wider than self-consistent ones by 10% in TiO2, 32% in CeO2, and within 5% of them in our other compounds that had both."], "members": [{"member": "HfO2", "r²SCAN+rVV10": 7.4, "one-shot HSE06": 8.13}, {"member": "ZrO2", "r²SCAN+rVV10": 7.34, "one-shot HSE06": 8.07}, {"member": "Hf0.5Zr0.5O2", "r²SCAN+rVV10": 7.37, "one-shot HSE06": 8.1}], "agreement": {"margin": 0.05, "one-shot HSE06 against r²SCAN+rVV10": {"on_each_member's_sign": {"agree": 3, "disagree": 0}, "on_each_pair's_order": {"agree": 1, "disagree": 0, "too_close_to_tell": 2}, "mean_difference": 0.73, "mean_absolute_difference_as_percent_of_the_mean_size": 9.9, "mean_absolute_difference_in_changes_between_members_as_percent_of_their_mean_size": null}}}, {"quantity": "the energy of the change from the bare film, against free HF and H2O at 0 K, in eV for each (O replaced by 2 F)", "methods_and_checks": ["Single points, in VASP unless another code is named, on r²SCAN+rVV10 structures that the learned potential PET-MAD searched, at 0 K with static nuclei. One-shot HSE06 is HSE06's energy and levels on r²SCAN+rVV10's orbitals, without self-consistency. It hasn't been checked against measurements. A search with twice the effort, from another seed, found a lower form, by over 0.02 J/m², in 3 of 34 films with an ending or moved ions that keep their phase. The largest gain was 0.09 J/m², or 8% of their mean surface energy. The records give the forms so found, but a film with no such start may have missed as much."], "members": [{"member": "HfO2", "r²SCAN+rVV10": -2.609, "r²SCAN": -2.49, "PBEsol": -2.252, "LDA": -2.565, "one-shot HSE06": -2.214}, {"member": "ZrO2", "r²SCAN+rVV10": -2.539, "r²SCAN": -2.424, "PBEsol": -2.185, "LDA": -2.501, "one-shot HSE06": -2.166}, {"member": "Hf0.5Zr0.5O2", "r²SCAN+rVV10": -2.574, "r²SCAN": -2.457, "PBEsol": -2.218, "LDA": -2.534, "one-shot HSE06": -2.187}], "agreement": {"margin": 0.03, "all methods": {"on_each_member's_sign": {"agree": 3, "disagree": 0}, "on_each_pair's_order": {"agree": 1, "disagree": 0, "too_close_to_tell": 2}}, "r²SCAN against r²SCAN+rVV10": {"on_each_member's_sign": {"agree": 3, "disagree": 0}, "on_each_pair's_order": {"agree": 3, "disagree": 0}, "mean_difference": 0.117, "mean_absolute_difference_as_percent_of_the_mean_size": 4.5, "mean_absolute_difference_in_changes_between_members_as_percent_of_their_mean_size": 5.7}, "PBEsol against r²SCAN+rVV10": {"on_each_member's_sign": {"agree": 3, "disagree": 0}, "on_each_pair's_order": {"agree": 3, "disagree": 0}, "mean_difference": 0.356, "mean_absolute_difference_as_percent_of_the_mean_size": 13.8, "mean_absolute_difference_in_changes_between_members_as_percent_of_their_mean_size": 4.3}, "LDA against r²SCAN+rVV10": {"on_each_member's_sign": {"agree": 3, "disagree": 0}, "on_each_pair's_order": {"agree": 3, "disagree": 0}, "mean_difference": 0.0407, "mean_absolute_difference_as_percent_of_the_mean_size": 1.6, "mean_absolute_difference_in_changes_between_members_as_percent_of_their_mean_size": 8.6}, "one-shot HSE06 against r²SCAN+rVV10": {"on_each_member's_sign": {"agree": 3, "disagree": 0}, "on_each_pair's_order": {"agree": 1, "disagree": 0, "too_close_to_tell": 2}, "mean_difference": 0.385, "mean_absolute_difference_as_percent_of_the_mean_size": 15.0, "mean_absolute_difference_in_changes_between_members_as_percent_of_their_mean_size": 31.4}}}, {"quantity": "the mean surface stress, in N/m", "methods_and_checks": ["Single points, in VASP unless another code is named, on r²SCAN+rVV10 structures that the learned potential PET-MAD searched, at 0 K with static nuclei. One-shot HSE06 is HSE06's energy and levels on r²SCAN+rVV10's orbitals, without self-consistency. It hasn't been checked against measurements. A search with twice the effort, from another seed, found a lower form, by over 0.02 J/m², in 3 of 34 films with an ending or moved ions that keep their phase. The largest gain was 0.09 J/m², or 8% of their mean surface energy. The records give the forms so found, but a film with no such start may have missed as much."], "members": [{"member": "HfO2", "r²SCAN+rVV10": 3.27}, {"member": "ZrO2", "r²SCAN+rVV10": 3.06}, {"member": "Hf0.5Zr0.5O2", "r²SCAN+rVV10": 3.15}]}]}